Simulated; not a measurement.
{"formula": "TlPO3", "space_group": "P2_1/c", "property": "Seebeck coefficient against doping and temperature", "of": {"carriers": "holes"}, "method": {"name": "Boltzmann equation at a constant relaxation time, on r²SCAN's bands with spin–orbit coupling", "program": "The DFT code and BoltzTraP2 26.3.1", "known_error": "In our only tests with gaps over 1 eV in r²SCAN, on three oxides and TiCoSb, whose gaps reach 2.2 eV, it fell short of all 14 measured coefficients, typically by a third. Our checks add no k-points between the lines that a note describes, so a value can occasionally be off by several times what they show, above all where many bands cross near an edge, as in a supercell."}, "notes": ["Each mass is that of one parabolic band with as many holes and the same conductivity or Seebeck coefficient.", "The values without an axis are for grains of all orientations side by side. In so low a symmetry the axes are the conductivity's principal ones, which are found anew at each doping and temperature.", "While one sign of carrier conducts, the coefficient depends on how the relaxation time changes with energy, and not on its length. The second set of values has scattering in proportion to the density of states, which in doped crystals missed measurements by more, nearly always falling short, and sometimes had the wrong sign.", "Doping only moves the Fermi level in the static crystal's bands, which is crude at 10²¹ per cm³. Phonon drag and polarons are left out, and whether the crystal can be so doped or so heated isn't calculated.", "The remaining notes are on the crystal's structure and ground state.", "The gap in r²SCAN is typically 20 to 30% too narrow, by our tests.", "With spin–orbit coupling a gap in r²SCAN is usually too narrow, so it needn't be nearer the real one than the gap without."], "caution": "Some of these results are doubtful; see the notes after them.", "values": {"net_doping_per_cm3": [1e+18, 1e+19, 1e+20, 1e+21], "seebeck_coefficient_microvolt_per_K": {"300 K": [716, 518, 324, 154], "600 K": [808, 609, 411, 218], "900 K": [841, 643, 444, 247]}, "seebeck_coefficient_with_scattering_by_density_of_states_microvolt_per_K": {"300 K": [632, 435, 242, 99], "600 K": [761, 563, 367, 190], "900 K": [827, 628, 431, 242]}, "seebeck_coefficient_by_axis_microvolt_per_K": {"best conducting": {"300 K": [709, 511, 317, 147], "600 K": [790, 592, 394, 199], "900 K": [818, 619, 421, 222]}, "second": {"300 K": [704, 506, 312, 140], "600 K": [797, 599, 401, 210], "900 K": [830, 632, 434, 235]}, "third": {"300 K": [797, 599, 403, 212], "600 K": [868, 670, 471, 272], "900 K": [895, 696, 498, 298]}}, "conductivity_over_relaxation_time_1e18_per_ohm_m_s": {"300 K": [0.0069, 0.069, 0.68, 6.0], "600 K": [0.0056, 0.056, 0.56, 5.3], "900 K": [0.005, 0.05, 0.5, 4.8]}, "conductivity_over_relaxation_time_by_axis_1e18_per_ohm_m_s": {"best conducting": {"300 K": [0.01, 0.1, 0.98, 8.4], "600 K": [0.0074, 0.074, 0.73, 6.8], "900 K": [0.0059, 0.059, 0.59, 5.6]}, "second": {"300 K": [0.0086, 0.086, 0.84, 6.9], "600 K": [0.0063, 0.063, 0.63, 5.8], "900 K": [0.0053, 0.053, 0.53, 5.1]}, "third": {"300 K": [0.0022, 0.022, 0.23, 2.8], "600 K": [0.0032, 0.032, 0.32, 3.4], "900 K": [0.0037, 0.037, 0.37, 3.8]}}, "fermi_level_below_the_valence_band_top_eV": {"300 K": [-0.15, -0.09, -0.03, 0.05], "600 K": [-0.36, -0.24, -0.12, 0.01], "900 K": [-0.59, -0.41, -0.23, -0.04]}, "conductivity_mass_in_electron_masses": {"300 K": [4.1, 4.1, 4.1, 4.7], "600 K": [5.0, 5.0, 5.0, 5.3], "900 K": [5.7, 5.7, 5.7, 5.9]}, "seebeck_mass_in_electron_masses": {"300 K": [5.6, 5.6, 5.7, 6.4], "600 K": [5.7, 5.7, 5.7, 5.6], "900 K": [4.9, 4.9, 4.9, 4.7]}, "highest_power_factor_over_relaxation_time_1e10_W_per_m_K2_s": {"300 K": 14, "600 K": 25, "900 K": 29}, "doping_at_that_power_factor_per_cm3": {"300 K": 1e+21, "600 K": 1e+21, "900 K": 1e+21}, "seebeck_coefficient_at_that_power_factor_microvolt_per_K": {"300 K": 154, "600 K": 218, "900 K": 247}, "gap_of_these_bands_eV": 4.09}, "structure": {"cell": {"a": 6.299, "b": 4.273, "c": 13.092, "beta": 111.49}, "sites": [["Tl", "4e", 0.1861, 0.1615, 0.4103], ["P", "4e", 0.3585, 0.5068, 0.6819], ["O", "4e", 0.1457, 0.139, 0.1852], ["O", "4e", 0.3612, 0.6555, 0.5796], ["O", "4e", 0.4362, 0.7446, 0.282]], "relaxed_in": "r²SCAN", "starting_structure": "a calculated one from the Open Quantum Materials Database"}, "ground_state": {"method": "r²SCAN", "program": "dft", "energy_above_hull_meV_per_atom": 0, "magnetic_order": "none"}, "notes_on_the_results": {"notes": ["The bands have a gap of 4.09 eV, against a gap of 4.29 eV without spin–orbit coupling.", "The sums count the calculated bands' states within 1.2 eV of the band edges, with BoltzTraP2's limit on the Fermi function's argument (fd._FD_XMAX) set to 60. For the second set, our script finds the mean squared velocity at each energy in bins of 0.005 meV, on up to eight randomly shifted k-meshes.", "BoltzTraP2 interpolated the bands from 1,409 k-points that symmetry leaves distinct, and misses further points near the edges by about 1 meV. The crystal's lattice planes lie up to 12.2 Å apart, so each k-point near a band edge was put on a line of 16 across the zone, at right angles to those planes. As a check, the sums were repeated with lines of half as many, and with a Fourier series that is smoother from one line to the next, each time with other random shifts. That changes the given tables of Seebeck coefficients and conductivities by 4% or less, with a coefficient's size taken as at least 86 μV/K and at most 500.", "The highest power factor is sought among the dopings of 10¹⁷ to 10²¹ per cm³ that give the coefficient the carriers' own sign, and leave the Fermi level within 0.5 eV of the gap. At 300, 600 and 900 K it is still rising at one of those limits."]}, "run_times": {"this_property": ["r²SCAN+SOC single point with band energies, 3 runs (20 atoms, 36 k-points): from 37 s (bands at 42 k-points) to 1.9 min (bands at 152 k-points) on 16 vCPUs (Intel Xeon), summing to 4.4 min.", "r²SCAN+SOC single point with band energies, 5 runs (20 atoms, 36 k-points): from 80 s to 5.0 min (both of those: bands at 216 k-points) on 16 vCPUs (Intel Xeon), summing to 15 min.", "BoltzTraP2, band interpolation and Boltzmann transport, 3 runs (20 atoms, 13 bands): from 38 s (714 irreducible k-points) to 58 s (1,409 irreducible k-points) on 4 vCPUs (AMD EPYC), summing to 2.5 min.", "Together these used 5.4 vCPU-hours."]}}